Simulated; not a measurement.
{"property": "adsorption energy", "adsorbate": "SF6", "adsorbate_name": "sulfur hexafluoride", "adsorbate_formula": "F6S", "surface": "a free monolayer of WSe₂", "series": ["Adsorption of fluorinating gases on a free monolayer of WSe₂, changing the gas", "Adsorption of the compounds MF6 on a free monolayer of WSe₂, changing the central atom M", "Adsorption of SF6 on layered materials, changing the material"], "definition": "The energy of the slab with one adsorbate, less those of the relaxed clean slab and the free adsorbate, so that a negative one means binding. It has no zero-point, thermal or spin–orbit term.", "method": "Plane-wave PAW DFT, with a dipole correction and Gaussian smearing of 0.01 eV, extrapolated to none. r²SCAN+rVV10 relaxed the slabs at a cutoff of 570 eV with a shifted 2×2 mesh. rev-vdW-DF2, RPBE-D3, HSE06-D3 and ωB97M-V are self-consistent single points on those structures, at 510 eV (570 for ωB97M-V). D3 is the dftd3 library's, with zero damping for RPBE and Becke–Johnson damping for HSE06. The free adsorbate is in a box, at Γ. The DFT code's cutoffs are the middle of a smooth edge, and its single points have its search for lower electronic states. The slab's runs have no spin, and that with the adsorbate was tested for a magnetic state.", "slab": "The sheet has the bulk crystal's lattice, and one atom is held so that it can't drift. Its cell has 32 Se and 16 W, and one adsorbate on one side, which is 0.66 per nm².", "search": "The learned potential PET-MAD with D3 and another learned potential proposed poses from 240 starts and 48 further moves. DFT took a few steps in 10 trials, and went on to relax 4. The search was for the whole molecule, and didn't look for its reactions, whose products may lie much lower. Starts were put in contact, so a barrier may lie between the gas and a structure here.", "known_errors": "Against 9 measured energies of hydrocarbons, N₂ and CO on graphite or graphene, r²SCAN+rVV10 passed our check. It missed them by 0.01 eV on average (3% of their mean), and changes between like cases by 0.02 eV (7%). The other methods' errors in the energies were 6% in rev-vdW-DF2 and 6% in RPBE-D3. None of those adsorbates had F or S, so this case counts as unchecked. In 76 adsorptions of molecules on silicon and, less often, its oxide and nitride, mostly weak ones, the mean differences from our values corrected to CCSD(T) were 8% (0.05 eV) for r²SCAN+rVV10, 10% for rev-vdW-DF2, 12% for ωB97M-V, 15% for RPBE-D3 and 17% for HSE06-D3. In 70 random cases, two searches that were at least as thorough as this one differed by over 0.05 eV in five (by up to 1.2 eV, or about 50%), and in a sixth only one of them found a minimum with the molecule whole. So a lower structure is missed in a few per cent or more. In 25 cases, 1.3 to 2 times the area moved the energy by 0.02 eV on average (1%), and 0.19 at most. In 27 cases on nine crystalline faces, a slab half as thick again moved it by 0.01 eV on average (1%) and 0.08 at most, but on rutile TiO₂(110) the thickness moved it by up to 0.3 eV (12%).", "adsorption_energy_eV": {"r²SCAN+rVV10": -0.22, "rev-vdW-DF2": -0.18, "RPBE-D3": -0.22, "HSE06-D3": -0.28, "ωB97M-V": -0.24}, "agreement": "The 5 functionals agree on the sign. They span 0.10 eV, or 45% of r²SCAN+rVV10's value.", "in_r²SCAN+rVV10": {"geometry": {"about": "A bond here is a distance within 0.4 Å of the sum of two covalent radii, or 0.3 Å with H.", "binding": "No atom of it is within bonding distance of the surface, and it has no ordinary hydrogen bond.", "pair_that_comes_nearest_to_a_bond_ang": {"adsorbate F to surface Se": 3.48}, "height_of_its_lowest_F_over_the_outermost_Se_ang": 3.04, "its_most_changed_bonds_free_and_adsorbed_ang": {"S–F": [[1.574, 1.576], [1.574, 1.576], [1.574, 1.576], [1.574, 1.573]]}, "largest_move_in_the_slab_but_for_H_ang": {"Se": 0.0}, "shortest_distance_to_its_periodic_images_ang": 10.97}, "parts_of_the_energy_eV": {"straining_the_slab": 0.0, "straining_the_adsorbate": 0.0, "joining_the_two_in_those_shapes": -0.22}, "rVV10's_term_within_the_whole_eV": -0.18, "bader_charges_e": {"net_on_the_adsorbate's_atoms": -0.03}, "dipole_of_the_free_adsorbate_debye": 0.0, "shift_of_the_vacuum_level_on_adsorption_eV": -0.03, "structure": {"about": "In Å, from the slab's nearest atom, with z along the outward normal.", "cell_ang": [[13.2, 0.0, 0.0], [-6.6, 11.431, 0.0], [0.0, 0.0, 24.0]], "adsorbate": ["S -1.61 -0.97 3.97", "F -1.63 0.32 3.07", "F -0.51 -1.61 3.04", "F -2.73 -1.62 3.07", "F -0.48 -0.33 4.86", "F -2.71 -0.34 4.90", "F -1.59 -2.26 4.87"], "nearest_atoms_of_the_slab": ["Se 0.00 0.00 0.00", "Se -1.65 -2.86 0.00", "Se -3.30 0.00 0.00", "Se 1.65 -2.86 0.00", "Se -1.65 2.86 0.00", "Se -4.95 -2.86 0.00", "W 0.00 -1.91 -1.66", "W -1.65 0.95 -1.66", "W -3.30 -1.91 -1.66", "Se 3.30 0.00 0.00"]}}, "orbital_levels_from_the_vacuum_eV": {"about": "A thin slab's edges differ from a thick crystal's, and may be those of either face. An empty level within 1.2 eV of the vacuum is left out.", "r²SCAN+rVV10": {"clean_slab_over_the_whole_zone": {"highest_filled": -5.35, "lowest_empty": -3.65}, "free_adsorbate": {"highest_filled": -10.69, "lowest_empty": -2.46}, "clean_slab_on_the_mesh": {"highest_filled": -5.4, "lowest_empty": -3.58}, "with_the_adsorbate_on_the_mesh": {"highest_filled": -5.37, "lowest_empty": -3.54, "shares_of_those_on_the_adsorbate": [0.0, 0.0]}}, "HSE06": {"clean_slab_over_the_whole_zone": {"highest_filled": -5.48, "lowest_empty": -3.44}, "free_adsorbate": {"highest_filled": -12.01, "lowest_empty": -2.0}, "clean_slab_on_the_mesh": {"highest_filled": -5.54, "lowest_empty": -3.36}, "with_the_adsorbate_on_the_mesh": {"highest_filled": -5.5, "lowest_empty": -3.32, "shares_of_those_on_the_adsorbate": [0.0, 0.0]}}}, "runs_below": "They are those on the slab with its adsorbate, and any that ran out of memory. The references' had like inputs, and are left out with their warnings. The first steps were stopped after six on purpose, which the DFT code can call a failure.", "run_times": ["relaxations with a learned potential, and not DFT (55 atoms): 35 s on one shared H100.", "search for poses with the learned potential PET-MAD-S 1.6.0 and D3 (55 atoms): 611 s on 16 vCPUs (AMD EPYC).", "r²SCAN+rVV10 first steps from several poses in the DFT code, 3 runs (55 atoms): 750 to 858 s each on 8 vCPUs (AMD EPYC, Intel Xeon).", "r²SCAN+rVV10 relaxation, 4 runs (55 atoms): 67 to 283 s each on 8 vCPUs (AMD EPYC, Intel Xeon).", "r²SCAN+rVV10 single point, 2 runs (55 atoms): 383 to 522 s each on 16 vCPUs (AMD EPYC).", "rev-vdW-DF2 and RPBE single points (55 atoms): 72 s on 8 vCPUs (AMD EPYC).", "run in the DFT code that needed more memory, 2 runs: 1,271 to 2,955 s each on 8 vCPUs (Intel Xeon).", "HSE06 single point (55 atoms): 1,283 s on 16 vCPUs (Intel Xeon).", "ωB97M-V single point (55 atoms): 3,344 s on 16 vCPUs (AMD EPYC)."]}